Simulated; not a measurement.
{"step": "AlClF* → AlCl* + F*", "face": "RhAl(110)", "about": "Part of a network of reactions for the thermal atomic layer deposition of RhAl on itself. The slab was cut from the crystal at rev-vdW-DF2's lattice (a = 2.990 Å), and is 6.4 Å thick, with its lowest 50% of atoms held and Al and Rh outermost. In rev-vdW-DF2 it had the lowest surface energy of 8 endings of 5 low-index faces that aren't polar, each in its smallest cell, at chemical potentials midway between those of the film's equilibria with its two neighbouring solids. In rev-vdW-DF2's tests of this slab with Cl, CO and an adatom, a finer k-mesh than the energies' moved an energy of adsorption by up to 0.04 eV (2.3%), a wider cell (where the site was the same) by 0.009 eV (0.5%), and more held layers by 0.06 eV (3.7%), where the percentages are of those energies' mean size.", "method": "Plane-wave PAW DFT in our DFT code. rev-vdW-DF2 made the structures and vibrations, from starts that learned potentials proposed, and r²SCAN+rVV10, optB88-vdW and RPBE are single points on those structures. optB88-vdW is close kin to rev-vdW-DF2, so their agreement shows little, and RPBE has no dispersion, so it binds large fragments too weakly. A star marks what is adsorbed. Each fragment is alone in its cell on a clean face, where a film that grows is crowded and rough. Energies are electronic, with no zero-point energy unless they say so. The slab is Al32Rh32, with its lowest 32 atoms held, in a cell of 1.01 nm² by 22.5 Å, with a dipole correction. Its k-mesh is 2×2 shifted for structures and 3×3 for energies, which are extrapolated from a Gaussian smearing of 0.2 eV. Each energy had a search for lower electronic states. rev-vdW-DF2's also tested for a magnet, and the other methods have spin only where it found one. Wavenumbers are with the slab held still, so by the reduced mass the stretch of a bond to one of its atoms is too low, by up to about half where that atom is much the lighter. Reactants and products are each at their lowest found, and apart, from runs that aren't among those timed here. Atoms count as bonded within 1.22 times the sum of their covalent radii plus 0.1 Å, and hollows of different stacking aren't told apart.", "search": "The learned potential PET-MAD began 18 scans and 40 guesses with the bonds half made, and refined the lowest, which it also tried at 24 other places. Another learned potential climbed from 32 copies of the lowest tops. DFT tried 4 of the lowest paths, and a lower one may exist. Moves between sites and conformers are taken to be faster than the step. One calculator jumped between all these structures, which is the likely cause of any warning on its trajectory's energy.", "known_errors": ["Against 15 barriers of small molecules on Ru, Rh, Ir and NiAl, derived from measurements (three are those of functionals that match molecular beams, one of them RPBE), the mean absolute error was 0.41 eV (46% of the mean size) in rev-vdW-DF2, 0.50 (55%) in r²SCAN+rVV10, 0.35 (39%) in optB88-vdW and 0.16 (18%) in RPBE. On average rev-vdW-DF2 put the 7 from the gas 0.56 eV (77%) too low, the 5 splittings on the surface 0.29 eV (31%) too low and the 3 recombinations 0.28 eV (22%) too high. In rev-vdW-DF2, 29 differences between them of over 0.2 eV (0.87 on average) were 58% off, and 86% had the right sign. So rev-vdW-DF2 missed our pass mark (0.2 eV and 25%, with differences under 50% off and 85% right in sign). RPBE met it. Trends between faces are barely tested. No measured case had a halogen, a precursor or a large ligand, or was on Mo or a silicide.", "In all 26 whole reactions that were checked against tabulated enthalpies (of metal halides, carbonyls and RuO₄), all four methods put the way from the gaseous precursor to the film too far uphill, by a mean 1.6 to 1.9 eV a molecule (47% to 57% of the mean size). Their spread doesn't show this error, and how it's shared among the steps is unknown.", "A random 162 steps were searched again on PET-MAD alone, about three times as hard and from another seed. In rev-vdW-DF2 its top was over 0.1 eV lower (about 14% of a typical barrier) in 24, and that much higher in 11. Only 10 of the lower ones were converged saddles that lead to the products, and those were at most 0.5 eV lower.", "As a test of the program alone, VASP made r²SCAN+rVV10 single points on the same structures for 1099 steps of smaller fragments without spin. Its barriers differed from our DFT code's by a mean 0.004 eV (0.6% of their mean size), and by at most 0.03."], "outcome": "The top is a saddle that was converged on DFT's forces, with a negative curvature along its mode. DFT relaxations from its two sides gave the structures before and after it. Those could stop at 0.05 eV/Å, so either may be a shelf and no true minimum.", "top_above_the_reactants_eV": {"rev-vdW-DF2": 0.84, "r²SCAN+rVV10": 0.97, "optB88-vdW": 0.82, "RPBE": 0.78, "range": "0.19 eV, 22% of their mean size (0.15 eV without RPBE)"}, "reaction_energy_eV": {"rev-vdW-DF2": 0.66, "r²SCAN+rVV10": 0.69, "optB88-vdW": 0.66, "RPBE": 0.57, "range": "0.12 eV, 19% of their mean size (0.03 eV without RPBE)", "signs": "agree"}, "rates": {"about": "By transition-state theory, at kT/h over the highest in free energy of the top and the two sides, with no tunnelling, diffusion or count of equivalent paths. Where two fragments meet, a constant is per site, and is to be multiplied by both coverages. The adsorbate's atoms vibrate harmonically on a rigid slab, with imaginary modes and those under 50 cm⁻¹ raised to that, which understates the entropy of what is loosely bound.", "°C": [200, 300, 400], "forward": {"rev-vdW-DF2_zero_point_change_to_the_top_eV": -0.02, "rev-vdW-DF2_prefactor_over_the_top_at_300_°C_per_s": "9.1e+12", "log10_rate_constant_per_s": {"rev-vdW-DF2": [4.2, 5.8, 6.9], "r²SCAN+rVV10": [2.9, 4.7, 5.9], "optB88-vdW": [4.5, 6.0, 7.0], "RPBE": [4.9, 6.3, 7.3], "range": [2.0, 1.6, 1.4], "range_without_RPBE": [1.6, 1.3, 1.1]}}, "backward": {"rev-vdW-DF2_zero_point_change_to_the_top_eV": -0.01, "rev-vdW-DF2_prefactor_over_the_top_at_300_°C_per_s": "1.6e+12", "log10_rate_constant_per_s": {"rev-vdW-DF2": [10.4, 10.7, 11.0], "r²SCAN+rVV10": [9.3, 9.8, 10.2], "optB88-vdW": [10.6, 10.9, 11.1], "RPBE": [10.1, 10.4, 10.7], "range": [1.3, 1.1, 0.9], "range_without_RPBE": [1.3, 1.1, 0.9]}}}, "in_rev-vdW-DF2": {"apart": {"AlClF*": "Al to 2 Al and 2 Rh; F to 1 Al", "AlCl*": "Al to 2 Al and 2 Rh", "F*": "F to 1 Al"}, "along_the_path": {"before": {"eV_against_the_top_on_the_structures_mesh": -0.84, "parting_Al1–F3_Å": 1.81, "bonded": "Al to 2 Al and 2 Rh; F to 1 Al"}, "top": {"eV_against_the_top_on_the_structures_mesh": 0.0, "parting_Al1–F3_Å": 2.52, "bonded": "Al to 2 Al and 2 Rh; F to 1 Al"}, "after": {"eV_against_the_top_on_the_structures_mesh": -0.16, "parting_Al1–F3_Å": 3.99, "bonded": "Al to 2 Al and 2 Rh; F to 1 Al"}}, "at_the_top": {"bonds_to_the_slab_Å": {"Al1–Rh(s)": [2.36, 2.71], "Al1–Al(s)": [2.83, 3.12], "F3–Al(s)": [1.76]}, "own_bonds_Å": {"Al1–Cl2": 2.09}, "bader_charge_e": 0.03, "bader_charges_e": {"Al1": 1.72, "Cl2": -0.79, "F3": -0.91}, "work_function_eV": {"clean": 5.05, "with_it": 5.56}, "d_band_centre_of_the_bonded_atoms_when_clean_eV": -1.61, "largest_move_of_a_slab_atom_Å": 0.47, "wavenumbers_cm-1": "141i 39 56 96 115 155 198 465 571", "structure_Å": "Al1 0.00 0.00 1.87; Cl2 -0.03 0.38 3.93; F3 0.26 -2.50 2.11; Al(s) 1.85 -0.75 -0.13; Al(s) -1.73 1.76 -0.03; Rh(s) 0.87 1.65 -0.08; Rh(s) -0.84 -0.68 -0.22; Al(s) 0.07 -3.08 0.46"}}, "run_times": ["a search for a fragment's poses with the learned potential PET-MAD (67 atoms): 359 s on 16 vCPUs (AMD EPYC).", "a search for a step's saddles with the learned potential PET-MAD (67 atoms): 512 s on 16 vCPUs (AMD EPYC).", "rev-vdW-DF2 search for a saddle and its ends in our DFT code, with the learned potential PET-MAD choosing the steps, 2 runs (67 atoms): 357 to 445 s each on 16 vCPUs (AMD EPYC).", "rev-vdW-DF2 relaxation of a slab in our DFT code (64 atoms): 21 s on 16 vCPUs (AMD EPYC).", "rev-vdW-DF2 single point on a slab in our DFT code, with a search for lower electronic states, 3 runs (64 to 67 atoms): 12 to 322 s each on 16 vCPUs (AMD EPYC, Intel Xeon).", "r²SCAN+rVV10 single point on a slab in our DFT code, with a search for lower electronic states, 2 runs (64 to 67 atoms): 55 to 74 s each on 16 vCPUs (AMD EPYC).", "optB88-vdW single point on a slab in our DFT code, with a search for lower electronic states, 2 runs (64 to 67 atoms): 19 to 29 s each on 16 vCPUs (AMD EPYC).", "RPBE single point on a slab in our DFT code, with a search for lower electronic states, 2 runs (64 to 67 atoms): 16 to 24 s each on 16 vCPUs (AMD EPYC).", "searches for saddles and their ends with a learned potential, and not DFT (67 atoms): 18 s on one shared H100.", "rev-vdW-DF2 force constants of an adsorbate by finite differences in our DFT code (67 atoms): 466 s on 16 vCPUs (Intel Xeon)."]}